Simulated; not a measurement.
{"formula": "LaScSe3", "space_group": "Pnma", "property": "spin–orbit splittings at the band edges", "method": {"name": "r²SCAN with spin–orbit coupling", "program": "dft", "known_error": "In our tests on 11 semiconductors with no atom heavier than tellurium, r²SCAN's split-off energies were typically 5% under the measured ones (in Carrier and Wei, arXiv:cond-mat/0403409), while its gaps are usually too narrow, and its spin splittings have had only one test against measurement (Sakano et al., arXiv:1205.3005)."}, "notes": ["The bands, and so the gap, were made self-consistent with spin–orbit coupling, with no atom moved.", "The crystal has an inversion, which with time reversal keeps every level twofold, so no band's spins are split."], "caution": "The crystal's structure or ground state is in some doubt; see the notes after the results.", "structure": {"cell": {"a": 8.43, "b": 4.096, "c": 14.088}, "sites": [["La", "4c", 0.0862, 0.25, 0.1735], ["Sc", "4c", 0.3401, 0.25, 0.9469], ["Se", "4c", 0.19, 0.25, 0.784], ["Se", "4c", 0.3433, 0.25, 0.514], ["Se", "4c", 0.4784, 0.25, 0.1152]], "relaxed_in": "r²SCAN+rVV10", "starting_structure": "a calculated one from the Alexandria database"}, "values": {"r²SCAN_gap_without_the_coupling_eV": 0.25, "r²SCAN_gap_with_the_coupling_eV": 0.21, "valence_top_at": "Γ", "conduction_bottom_at": "Γ", "valence_spin_splitting_meV": 0, "valence_spin_splitting_coefficient_α_eV_Å": 0, "conduction_spin_splitting_meV": 0, "conduction_spin_splitting_coefficient_α_eV_Å": 0}, "ground_state": {"method": "r²SCAN+rVV10", "program": "dft", "energy_above_hull_meV_per_atom": 21, "magnetic_order": "none"}, "notes_on_the_results": {"notes": ["Without the coupling, neither edge is a threefold level that lies clear of the other bands, so no split-off energy is given.", "The remaining notes are on the crystal's structure and ground state.", "The crystal lies 21 meV per atom above another structure of this formula, one from our own calculations in space group Pnma too but with its atoms arranged differently.", "In r²SCAN+rVV10, a gap as narrow as this crystal's is often half the real one, or less."]}, "run_times": {"this_property": ["r²SCAN single point, 2 runs (20 atoms): 25 s (30 k-points) and 42 s (84 k-points) on 4 vCPUs (AMD EPYC).", "r²SCAN single point with band energies (20 atoms, 48 k-points, bands at 84 k-points): 25 s on 16 vCPUs (AMD EPYC).", "r²SCAN single point with band energies (20 atoms, 48 k-points, bands at 4 k-points): 27 s on 4 vCPUs (AMD EPYC).", "r²SCAN+SOC single point with band energies (20 atoms, 36 k-points, with a search for the band edges over many further k-points): 47 s on 16 vCPUs (AMD EPYC).", "Together these used 25 vCPU-minutes."]}}